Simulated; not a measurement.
{"property": "formation energy and charge levels of a defect in a 2D semiconductor or insulator", "host": "monolayer InSe (GaSe type)", "formula": "InSe", "defect": "an adatom of Hf", "symbol": "Hf_ad", "series": ["Adatoms on monolayer InSe, with what is put in changing", "Monolayers with Hf as an adatom, with the host changing"], "method": "Plane-wave PAW DFT in our DFT code, on a free-standing monolayer that repeats only in its plane, with no symmetry and no vibrations. r²SCAN+rVV10 made 113 rough relaxations in a cell of 36 sites at one k-point, from different sites, remade bonds, random moves and net spins, and from the lowest neutral shapes among 120 relaxations in the learned potential PET-MAD and in another. r²SCAN+rVV10 relaxed the lowest few at each charge in the main cell of 144 sites at Γ, and HSE06, which has no dispersion here, relaxed the lowest few of those, and each charge's shape at the next. r²SCAN+rVV10 also tried HSE06's lowest. rev-vdW-DF2 relaxed only r²SCAN+rVV10's lowest, or failing that HSE06's. Each of these three functionals has its own lattice, which is held. Forces were brought under 0.025 eV/Å. The charges from −2 to +2 were tried. The screened hybrid is a single point on HSE06's structure. It is r²SCAN with a share of exact exchange that follows the sheet's calculated screening, from 14% at short range to 100% at long range. Spin–orbit coupling is only in the values that name it, which are single points with any moment along the normal. Each listed charge's lowest state in the main cell was tested by our DFT code's search for lower electronic states. A charged cell is corrected to a lone defect by our own form of the dielectric-slab correction (after Komsa and others, Phys. Rev. X 4, 031044), with r²SCAN+rVV10's static polarisabilities and the far atoms' potentials.", "lab_check_and_known_error": "This kind missed its lab check for levels, sites and ionisation energies, and passed it for the type of doping. The levels were measured by tunnelling in Mo and W dichalcogenides on substrates, while these sheets are free, and are themselves uncertain by 0.1 to 0.35 eV. With spin–orbit shifts added, HSE06's one-electron levels missed 21 measured depths by 0.30 eV on average (14% of the gap, against a mark of 10%), mostly by being shallower, and ordered 87% of clearly different pairs rightly. Its charge transition levels missed 12 by 0.29 eV (15%), the screened hybrid's by 0.27 (14%), and both ordered only 55% rightly. HSE06 had the measured type of doping in 24 of 26 cases, and the site, shape or spin in 10 of 14, some of them measured on thicker crystals, and two hosts' ionisation energies missed by 3% on average. Before doubtful measurements were set aside those were 25 of 29, 10 of 15 and, for three hosts, 6%. No formation energy was checked against a measurement. In r²SCAN+rVV10, and mostly in Mo and W dichalcogenides, a cell about twice as large moved formation energies and levels by 0.02 eV on average (under 1% of the mean energy or gap), though a shallow carrier's can move by 0.2. In that functional VASP repeated 49 formation energies to 0.02 eV on average (0.7% of their mean size), and 99 levels to under 0.01 eV (0.3% of the gap). In 59 cases from across this kind, a search with three times the starts found an HSE06 state that was over 0.1 eV lower (4% of a typical gap) at 10 of 195 charges, by up to 0.85 eV, though at none in a Mo or W dichalcogenide.", "definitions": "A defect counts as named while its guests stay near their sites and no other atom leaves its own by most of a bond. Other defects of the same atoms, such as swaps, weren't searched in full. Charge transition levels are thermodynamic, between the lowest shapes and spins found at each charge, and include the weakly screened energy of charging a sheet in vacuum. Of the band gaps, only the screened hybrid's and G₀W₀'s have that energy too, so a level just beyond another method's edge (a negative depth) can be inside a free sheet's gap. The screened hybrid's depths can be a few tenths of an eV too large, as its gap is mostly wider than G₀W₀'s and lacks spin–orbit coupling. A substrate or a dielectric would narrow the gap, and make donors and acceptors shallower. A carrier spreads over the cell if its mean weight on the outer half of the atoms is over 60% of that on all. A charge that is only such a carrier isn't counted, and a method that doesn't hold a charge has no value for its levels. A defect that is positive at mid-gap acts as a donor, and one that is negative as an acceptor, while a neutral one may still be a deep trap. There two charges are given where a level lies within 0.1 eV, and a neutral defect's spread carrier counts as given up. The screening length is 2π times the in-plane polarisability. One-electron levels are Kohn–Sham eigenvalues above that method's valence band, aligned by the far atoms with no charge correction. They're among the ten bands on either side of the last filled one, less those that spread over the cell. Without spin or spin–orbit coupling each holds two electrons. HSE06's solid reservoirs have r²SCAN+rVV10's cells, which are scaled to its own minimum unless they hold layers, chains or molecules. In a limit that is rich in one of the host's elements, the monolayer sets the other's, and no further compound is considered. A method in which the monolayer is unstable against its elements has no such limits. Heights count from the bent sheet, and nearest atoms are in Å from the defect's middle, with z along the normal. Moments are Hirshfeld's. A small v is a vacancy.", "notes": ["In HSE06 and r²SCAN+rVV10 neutral Hf_ad is metastable, since the same atoms are lower as another defect, which is described at the end. No barrier between them was calculated, and no other neutral value is of that form.", "Hf_ad(+1) is counted, in r²SCAN+rVV10 and the runs that start from it, with another shape. There: One Se lies 1.55 Å outwards and 0.53 Å sideways from a site of Se, with 1 Hf at 2.43 Å and 1 In at 2.74 Å. From it, that site's other neighbours are 2 In at 4.00 and 4.02 Å. One Hf lies 0.53 Å beyond the sheet's outer plane of atoms, in a hollow, with 3 Se at 2.43 and 2.65 (×2) Å and 4 In at 2.91 (×2), 3.56 and 3.79 Å. The sheet bends by 0.2 Å across the cell.", "In HSE06 the level to the charge -1 lies well inside the conduction band, and isn't listed.", "In HSE06 the level to the charge -2 lies well inside the conduction band, and isn't listed."], "host_values": {"lattice_constants_Å": {"HSE06": [4.039], "r²SCAN+rVV10": [4.007], "rev-vdW-DF2": [4.049]}, "bonds_in_HSE06_Å": {"In–Se": [2.65], "In–In": [2.8]}, "band_gap_eV": {"HSE06": 2.27, "screened hybrid": 3.18, "r²SCAN+rVV10": 2.07, "rev-vdW-DF2": 1.46, "r²SCAN+rVV10 with spin–orbit coupling": 2.05, "G₀W₀ from r²SCAN, on HSE06's structure": 3.02}, "valence_band_from_the_vacuum_eV": {"HSE06": -6.43, "screened hybrid": -6.95, "r²SCAN+rVV10": -6.27, "rev-vdW-DF2": -6.16, "r²SCAN+rVV10 with spin–orbit coupling": -6.24}, "static_screening_length_in_r²SCAN+rVV10_Å": 40.1, "carriers_trapped_by_the_perfect_sheet": {"about": "In the same cells and methods, the sheet with no defect was searched for a pair of holes or of electrons that traps itself, from joined atoms and broken bonds, and in HSE06 for a single carrier, from a few distortions. A positive depth means that they are lower trapped than in the band, and a negative one that the state is metastable. No barrier to trapping was calculated, and none of this was checked against a measurement.", "states": [{"carriers": "a hole", "structure_in_HSE06": "No bond is made or broken. The largest moment is 0.09 μB, on Se.", "transition": "(+1/0)", "above_the_valence_band_eV": {"HSE06": -0.24, "screened hybrid": 0.2}}, {"carriers": "two holes", "structure_in_HSE06": "One In lies 1.09 Å outwards from a site of In, with 3 Se at 2.52 Å. One In lies 1.09 Å outwards from a site of In, with 3 Se at 2.52 Å. Those two sites are 2.80 Å apart, one above the other.", "transition": "(+2/0)", "above_the_valence_band_eV": {"HSE06": -0.41, "screened hybrid": -0.05, "r²SCAN+rVV10": -0.74}}]}, "formation_energy_eV_per_formula_unit": {"HSE06": -1.29, "r²SCAN+rVV10": -1.2, "rev-vdW-DF2": -0.89}}, "formation_energy_when_neutral_eV": {"caution": "Some of these results are doubtful; see the notes after them.", "from hcp Hf": {"HSE06": 2.02, "r²SCAN+rVV10": 2.0, "rev-vdW-DF2": 1.76}, "notes_on_the_results": {"caution": ["In HSE06 the neutral adatom has moved one of the sheet's atoms 1.9 Å off its site, so this isn't a plain adatom's value. At the charge 0 the same atoms were 0.5 eV lower as another defect, in HSE06, which isn't counted."]}}, "energy_released_as_the_free_neutral_atom_joins_the_sheet_eV": {"HSE06": 4.09, "r²SCAN+rVV10": 4.68, "rev-vdW-DF2": 4.72}, "charge_with_the_Fermi_level_at_mid_gap": {"HSE06": "0", "screened hybrid": "0", "r²SCAN+rVV10": "0", "rev-vdW-DF2": "0"}, "charges_stable_within_the_gap": {"HSE06": [2, 1, 0], "screened hybrid": [2, 1, 0]}, "charge_transition_levels": [{"transition": "(+2/+1)", "caution": "Some of these results are doubtful; see the notes after them.", "from_the_vacuum_eV": {"HSE06": -5.91, "screened hybrid": -6.01, "r²SCAN+rVV10": -6.05, "rev-vdW-DF2": -6.0, "r²SCAN+rVV10 with spin–orbit coupling": -6.05}, "above_the_valence_band_eV": {"HSE06": 0.53, "screened hybrid": 0.94, "r²SCAN+rVV10": 0.22, "rev-vdW-DF2": 0.16, "r²SCAN+rVV10 with spin–orbit coupling": 0.19}, "below_the_conduction_band_eV": {"HSE06": 1.74, "screened hybrid": 2.24, "r²SCAN+rVV10": 1.85, "rev-vdW-DF2": 1.31, "r²SCAN+rVV10 with spin–orbit coupling": 1.85}, "notes_on_the_results": {"caution": ["At the charge +1, r²SCAN+rVV10 has another shape or spin than HSE06, and rev-vdW-DF2 starts from that."]}}, {"transition": "(+1/0)", "caution": "Some of these results are doubtful; see the notes after them.", "from_the_vacuum_eV": {"HSE06": -5.68, "screened hybrid": -5.73, "r²SCAN+rVV10": -5.73, "rev-vdW-DF2": -5.8, "r²SCAN+rVV10 with spin–orbit coupling": -5.73}, "above_the_valence_band_eV": {"HSE06": 0.75, "screened hybrid": 1.21, "r²SCAN+rVV10": 0.54, "rev-vdW-DF2": 0.35, "r²SCAN+rVV10 with spin–orbit coupling": 0.51}, "below_the_conduction_band_eV": {"HSE06": 1.51, "screened hybrid": 1.97, "r²SCAN+rVV10": 1.54, "rev-vdW-DF2": 1.11, "r²SCAN+rVV10 with spin–orbit coupling": 1.54}, "notes_on_the_results": {"caution": ["In HSE06 the neutral adatom has moved one of the sheet's atoms 1.9 Å off its site, so this isn't a plain adatom's value. At the charge +1, r²SCAN+rVV10 has another shape or spin than HSE06, and rev-vdW-DF2 starts from that. At the charge 0 the same atoms were 0.5 eV lower as another defect, in HSE06, which isn't counted."]}}], "agreement_of_the_methods": "HSE06, r²SCAN+rVV10 and rev-vdW-DF2 agree on the sign of the formation energy from the elements, and span 0.26 eV, or 13% of the largest. HSE06, screened hybrid, r²SCAN+rVV10 and rev-vdW-DF2 agree on its charge at mid-gap. From the vacuum, the 4 functionals' (+2/+1) levels span 0.14 eV, or 6% of HSE06's gap. From the vacuum, the 4 functionals' (+1/0) levels span 0.12 eV, or 5% of HSE06's gap.", "states": [{"charge": 2, "method": "HSE06", "net_spin_μB": 0, "structure": "One Hf lies 0.76 Å beyond the sheet's outer plane of atoms, in line with a site of In along the normal, with 3 Se at 2.52 Å and 1 In at 2.74 Å. Of the host's atoms, these have drawn apart: In–Se from 2.65 to 3.40 Å, In–Se from 2.65 to 3.45 Å and In–Se from 2.65 to 3.46 Å. The sheet bends by 0.2 Å across the cell.", "Bader_charges_e": ["Hf +1.74"], "one_electron_levels_in_the_gap_eV": {"HSE06": ["1.97 (×2): empty, 55% on In, 32% on Se, 14% on Hf"], "r²SCAN+rVV10 with spin–orbit coupling": ["1.54 (×2): empty", "1.61 (×2): empty", "1.96 (×2): empty", "1.99 (×2): empty"]}, "charge_correction_eV": 2.82, "nearest_atoms": ["Hf 0.00 0.00 3.24", "Se -2.15 -1.25 2.82", "Se -0.02 2.50 2.89", "Se 2.15 -1.27 2.88", "In 0.00 0.01 0.50"], "next_states_found": [{"higher_by_eV": {"HSE06": 0.07}, "net_spin_μB": 0, "structure": "One Hf lies 0.64 Å beyond the sheet's outer plane of atoms, in a hollow, with 3 Se at 2.53 Å and 3 In at 2.83 and 3.37 (×2) Å. Of the host's atoms, these have drawn apart: In–Se from 2.65 to 3.22 Å, In–Se from 2.65 to 3.40 Å and In–Se from 2.65 to 3.42 Å."}]}, {"charge": 1, "method": "HSE06", "net_spin_μB": 1, "structure": "One In lies 0.99 Å inwards and 0.85 Å sideways from a site of In, with 1 In at 2.71 Å and 1 Hf at 2.76 Å. From it, that site's other neighbours are 3 Se at 3.55, 3.58 and 4.14 Å. One Hf lies 1.68 Å outwards and 0.12 Å sideways from a site of In, with 3 Se at 2.56 Å and 1 In at 2.76 Å.", "largest_moments_μB": ["In 0.29", "Hf 0.26"], "Bader_charges_e": ["In -0.05", "Hf +1.70"], "one_electron_levels_in_the_gap_eV": {"HSE06": ["0.16: up, filled, 40% on In, 34% on Se, 26% on Hf", "1.10: up, filled, 53% on In, 30% on Se, 17% on Hf", "2.21: up, empty, 48% on In, 37% on Se, 15% on Hf", "0.34: down, filled, 42% on In, 35% on Se, 23% on Hf", "1.95: down, empty, 56% on In, 27% on Se, 17% on Hf"], "r²SCAN+rVV10 with spin–orbit coupling": ["0.12: filled", "0.25: filled", "0.40: filled", "1.06: empty", "1.96 (×2): empty"]}, "charge_correction_eV": 0.72, "nearest_atoms": ["In 0.45 0.26 0.31", "Hf -0.17 -0.10 2.98", "Se -2.38 -1.37 2.84", "Se -0.35 2.45 3.00", "Se 1.95 -1.53 3.02", "In -0.27 -0.14 -2.27", "In 3.71 -0.19 1.41", "In 1.69 3.32 1.40", "In 3.64 -0.23 -1.45", "In 1.62 3.28 -1.46", "In -4.30 -0.14 1.34", "In -2.27 -3.65 1.34", "Se 1.91 -1.46 -3.06", "In 1.74 -3.68 1.34", "In -2.33 3.35 1.33", "Se -0.31 2.40 -3.07"], "next_states_found": [{"higher_by_eV": {"HSE06": 0.03}, "net_spin_μB": 1, "structure": "One Se lies 1.49 Å outwards and 0.54 Å sideways from a site of Se, with 1 Hf at 2.44 Å and 1 In at 2.73 Å. From it, that site's other neighbours are 2 In at 3.95 Å. One Hf lies 0.55 Å beyond the sheet's outer plane of atoms, in a hollow, with 3 Se at 2.44 and 2.66 (×2) Å and 3 In at 2.92 (×2) and 3.57 Å. The sheet bends by 0.2 Å across the cell."}]}, {"charge": 0, "method": "HSE06", "net_spin_μB": 0, "structure": "One Se lies 1.79 Å outwards and 0.50 Å sideways from a site of Se, with 1 Hf at 2.41 Å and 1 In at 2.79 Å. From it, that site's other neighbours are 2 In at 4.10 Å. One Hf lies 0.45 Å beyond the sheet's outer plane of atoms, with 3 Se at 2.41 and 2.73 (×2) Å and 4 In at 2.87 (×2), 3.38 and 3.62 Å. Around a taken site of Se, In–In has closed from 4.04 to 3.36 Å (×2). The sheet bends by 0.2 Å across the cell.", "Bader_charges_e": ["Se -0.86", "Hf +1.62"], "one_electron_levels_in_the_gap_eV": {"HSE06": ["0.08 (×2): filled, 65% on Se, 34% on In", "0.47: filled, 45% on Se, 41% on In, 14% on Hf", "0.74: filled, 44% on In, 32% on Se, 24% on Hf"], "r²SCAN+rVV10 with spin–orbit coupling": ["0.08 (×4): filled", "0.44 (×2): filled", "0.70 (×2): filled"]}, "nearest_atoms": ["Se 0.00 -0.83 4.38", "Hf 0.00 1.15 2.99", "In 0.00 -2.04 1.86", "In 2.05 0.51 1.09", "In -2.05 0.51 1.09", "Se 1.93 3.04 2.62", "Se -1.93 3.04 2.62", "In 0.00 4.34 1.28", "Se -2.03 -3.70 2.68", "Se 2.04 -3.69 2.68"], "next_states_found": [{"higher_by_eV": {"HSE06": 0.61}, "net_spin_μB": 0, "structure": "One In lies 1.14 Å inwards and 1.16 Å sideways from a site of In, with 4 In at 2.70, 3.24, 3.26 and 3.41 Å and 1 Hf at 2.80 Å. From it, that site's other neighbours are 3 Se at 3.62 (×2) and 4.46 Å. One Hf lies 1.48 Å outwards and 0.11 Å sideways from a site of In, with 3 Se at 2.56 Å and 1 In at 2.80 Å. The sheet bends by 0.2 Å across the cell."}]}], "lowest_neutral_shapes_of_the_search": [{"method": "r²SCAN+rVV10, roughly, in the small cell", "above_the_lowest_eV": 0.0, "net_spin_μB": 0, "structure": "One Se lies 1.82 Å outwards and 0.55 Å sideways from a site of Se, with 1 Hf at 2.41 Å and 1 In at 2.79 Å. From it, that site's other neighbours are 2 In at 4.06 and 4.15 Å. One Hf lies 0.49 Å beyond the sheet's outer plane of atoms, with 3 Se at 2.41, 2.69 and 2.74 Å and 4 In at 2.85, 2.87, 3.30 and 3.61 Å. Around a taken site of Se, In–In has closed from 4.01 to 3.28 Å. Of the host's atoms, these have drawn together: In–In from 4.01 to 3.21 Å."}, {"method": "r²SCAN+rVV10, roughly, in the small cell", "above_the_lowest_eV": 0.42, "net_spin_μB": 0, "structure": "One Se lies 1.86 Å outwards and 0.65 Å sideways from a site of Se, with 1 Hf at 2.39 Å and 1 In at 2.99 Å. From it, that site's other neighbours are 2 In at 3.92 and 4.08 Å. One Hf lies 0.90 Å beyond the sheet's outer plane of atoms, in a hollow, with 3 Se at 2.39, 2.50 and 2.59 Å and 3 In at 2.94, 3.17 and 3.39 Å. Of the host's atoms, these have drawn together: In–In from 4.01 to 2.86 Å and In–In from 4.01 to 3.17 Å. Of the host's atoms, these have drawn apart: In–Se from 2.64 to 3.27 Å."}, {"method": "r²SCAN+rVV10, roughly, in the small cell", "above_the_lowest_eV": 0.56, "net_spin_μB": 0, "structure": "One Se lies 1.66 Å outwards and 0.93 Å sideways from a site of Se, with 1 Hf at 2.42 Å and 1 In at 2.84 Å. From it, that site's other neighbours are 2 In at 3.75 and 4.02 Å. One Hf lies 0.79 Å beyond the sheet's outer plane of atoms, in a hollow, with 3 Se at 2.42, 2.52 and 2.54 Å and 3 In at 3.02 (×2) and 3.31 Å. Around a taken site of Se, In–In has closed from 4.01 to 3.35 Å. Of the host's atoms, these have drawn together: In–In from 4.01 to 2.95 Å and In–In from 4.01 to 3.07 Å. Of the host's atoms, these have drawn apart: In–Se from 2.64 to 3.54 Å."}, {"method": "r²SCAN+rVV10, roughly, in the small cell", "above_the_lowest_eV": 0.69, "net_spin_μB": 0, "structure": "One In lies 1.17 Å inwards and 1.18 Å sideways from a site of In, with 3 In at 2.71 and 3.16 (×2) Å and 1 Hf at 2.78 Å. From it, that site's other neighbours are 3 Se at 3.67, 3.70 and 4.42 Å. One Hf lies 1.47 Å outwards and 0.26 Å sideways from a site of In, with 3 Se at 2.54 Å and 1 In at 2.78 Å."}], "the_same_neutral_atoms_as_another_defect": {"lower_by_eV": {"HSE06": 0.5, "r²SCAN+rVV10": 0.42}, "method": "HSE06", "net_spin_μB": 0, "structure": "One In lies 0.46 Å from the sheet's middle plane, in a hollow, with 4 In at 2.75, 2.82, 2.86 and 2.96 Å and 1 Hf at 2.85 Å. One Se lies 2.02 Å outwards and 0.44 Å sideways from a site of Se, with 1 Hf at 2.46 Å and 1 In at 2.65 Å. From it, that site's other neighbours are 1 In at 4.25 Å. One In lies 1.45 Å outwards and 0.38 Å sideways from a site of In, with 3 Se at 2.62 and 2.65 (×2) Å, 1 In at 2.82 Å and 1 Hf at 3.19 Å. From it, that site's other neighbours are 1 In at 4.74 Å. One Hf lies 1.23 Å outwards and 0.63 Å sideways from a site of In, with 3 Se at 2.46 and 2.62 (×2) Å and 3 In at 2.85, 3.19 and 3.48 Å. From it, that site's other neighbours are 1 In at 4.14 Å. The sheet bends by 0.3 Å across the cell."}, "run_times": ["r²SCAN+rVV10 single point in our DFT code (36 atoms): 12 s on 4 vCPUs (AMD EPYC).", "r²SCAN+rVV10 rough relaxations of the search, up to eight in turn, in our DFT code, 22 runs (37 atoms): 55 to 4,891 s each on 4 vCPUs (AMD EPYC, Intel Xeon).", "relaxations with a learned potential, and not DFT (37 atoms): 11 s on one shared H100.", "relaxations with the learned potential PET-MAD, and not DFT (37 atoms): 182 s on 16 vCPUs (AMD EPYC).", "r²SCAN+rVV10 single point in our DFT code, 7 runs (144 to 145 atoms): 71 to 693 s each on 16 vCPUs (AMD EPYC, Intel Xeon).", "r²SCAN+rVV10 relaxation in our DFT code, 13 runs (145 atoms): 156 to 1,917 s each on 16 vCPUs (AMD EPYC, Intel Xeon).", "r²SCAN+rVV10 relaxation in our DFT code, in which at least one calculation stopped for want of memory (145 atoms): 525 s on 16 vCPUs (Intel Xeon).", "r²SCAN+rVV10 relaxation in our DFT code (145 atoms): 20 s on one H100.", "HSE06 single point in our DFT code (144 atoms): 15 s on one H200.", "HSE06 relaxation in our DFT code, 14 runs (145 atoms): 22 to 70 s each on one H100.", "HSE06 relaxation in our DFT code, 4 runs (145 atoms): 759 to 1,240 s each on 16 vCPUs (AMD EPYC, AMD EPYC 9755, Intel Xeon).", "r²SCAN+rVV10 search for a lower electronic state in our DFT code, 6 runs (145 atoms): 409 to 944 s each on 16 vCPUs (AMD EPYC, AMD EPYC 9755, Intel Xeon).", "HSE06 search for a lower electronic state in our DFT code, in which at least one calculation stopped for want of memory (145 atoms): 4,482 s on 16 vCPUs (Intel Xeon).", "HSE06 search for a lower electronic state in our DFT code (145 atoms): 1,318 s on 60 vCPUs (Intel Xeon).", "HSE06 search for a lower electronic state in our DFT code, 7 runs (145 atoms): 57 to 72 s each on one H100.", "screened hybrid single point in our DFT code (144 atoms): 53 s on one H200.", "screened hybrid single point with a search for a lower electronic state in our DFT code, 5 runs (145 atoms): 89 to 221 s each on one H100.", "rev-vdW-DF2 single point in our DFT code (144 atoms): 48 s on 16 vCPUs (AMD EPYC).", "rev-vdW-DF2 relaxation with a search for a lower electronic state in our DFT code, 5 runs (145 atoms): 141 to 742 s each on 16 vCPUs (AMD EPYC, Intel Xeon).", "r²SCAN+rVV10 spin–orbit single point in our DFT code (144 atoms): 18 s on one H200.", "r²SCAN+rVV10 spin–orbit single point with a search for a lower electronic state in our DFT code, 5 runs (145 atoms): 30 to 66 s each on one H100.", "r²SCAN+rVV10 search for a lower electronic state in our DFT code, in which at least one calculation stopped for want of memory (145 atoms): 249 s on 16 vCPUs (AMD EPYC).", "r²SCAN+rVV10 search for a lower electronic state in our DFT code (145 atoms): 25 s on one H100."]}